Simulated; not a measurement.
{"formula": "Ca5Ga6O14", "space_group": "Cmc2_1", "property": "point defect", "of": {"defect": "Si on Ga's site", "site": ["Ga", "8b", 0.1437, 0.1453, 0.7371]}, "method": {"name": "DD-RSH-CAM supercell at one k-point, with the atoms held where r²SCAN left them after a search in PBEsol, and corrected for its size", "program": "VASP 6.6.1, with our DFT code for the band gap and the permittivities, and pydefect 0.10.1 for the correction", "known_error": "Seventeen donors' levels were 0.19 eV from measured ones on average, but the six deeper than 0.1 eV were 0.4 off and the worst 1.7."}, "notes": ["Only the nearest neighbours are listed, so longer bonds may be left out.", "In our tests on nine oxides of Zn, Cd or main-group metals, DD-RSH-CAM's gap was always wider than the measured one, by 0.7 eV on average. So this gap may be too wide, and levels may lie nearer one edge or both than is given.", "The remaining notes are on the crystal's structure and ground state.", "The gap in r²SCAN is typically 20 to 30% too narrow, by our tests."], "caution": "Some of these results are doubtful; see the notes after them.", "structure": {"cell": {"a": 11.49, "b": 11.269, "c": 10.473}, "sites": [["Ca", "4a", 0, 0.0268, 0], ["Ca", "8b", 0.1427, 0.316, 0.0452], ["Ca", "8b", 0.1586, 0.3999, 0.4974], ["Ga", "4a", 0, 0.1997, 0.3049], ["Ga", "4a", 0, 0.4997, 0.2799], ["Ga", "8b", 0.1437, 0.1453, 0.7371], ["Ga", "8b", 0.244, 0.097, 0.2687], ["O", "4a", 0, 0.1129, 0.6723], ["O", "4a", 0, 0.2005, 0.1314], ["O", "4a", 0, 0.3534, 0.3672], ["O", "4a", 0, 0.4884, 0.1082], ["O", "8b", 0.1253, 0.1245, 0.3794], ["O", "8b", 0.1263, 0.4342, 0.8665], ["O", "8b", 0.1608, 0.1494, 0.9096], ["O", "8b", 0.2138, 0.2781, 0.6626], ["O", "8b", 0.2346, 0.028, 0.654]], "relaxed_in": "r²SCAN", "starting_structure": "a calculated one from the Materials Project"}, "values": {"host_band_gap_eV": 6.8, "stable_charges": null, "transition_levels": [{"charges": "+1/-1", "above_valence_band_eV": null, "below_conduction_band_eV": null}]}, "ground_state": {"method": "r²SCAN", "program": "our DFT code", "energy_above_hull_meV_per_atom": 2, "magnetic_order": "none"}, "notes_on_the_results": {"notes": ["Charges from +1 to −1 were calculated, in a supercell of 100 atoms whose images lie 11.3 Å apart. There, at one mean-value k-point, away from Γ, VASP relaxed twelve defect structures with PBEsol, and then, with r²SCAN, the best at each charge that the defect held. A relaxation stops, often at its first step in the second functional, once it is predicted to gain under 4 meV more in the first or 8 meV in the second, and that gain is counted. One that runs out of steps may have up to 50 meV left. The size correction (after Kumagai and Oba) uses a static permittivity of 7.8 to 11.8 by axis. Of three sites it is on the one that is lowest at a charge of +1, by 0.05 and 0.26 eV in PBEsol. Its other charges were started only there, and on another site its levels may differ. Of the four sites that Ga has, only three were calculated.", "VASP then ran DD-RSH-CAM on three of the defect's structures and on the perfect cell, with the atoms held. Those are the states that were stable in r²SCAN or might become so, and the hybrid hasn't tested any other charge. The valence-band top is the perfect cell's highest level, moved by r²SCAN's step from its k-point to the true top, and the gap of 6.8 eV is DD-RSH-CAM's by our DFT code. DD-RSH-CAM's share of exact exchange falls from 100% at short range to 31% at long range, which is the inverse of the crystal's electronic permittivity, and is half way between at 0.3 Å.", "As the Fermi level rises through the gap, the defect's charge seems to go from +1 to −1. (+1/−1) isn't settled: at a charge of 0, the study in r²SCAN, with self-interaction taken out, traps its electron, and the hybrid binds it less than that study does, and by under 0.6 eV if at all, on a structure from that study. Whatever that state's energy, the charges +1 and −1 cross 6.62 eV above the valence-band top and 0.18 eV below the conduction-band bottom, so the donor level is at least that deep. The charge of −1 may not be stable at all, since the state at a charge of 0 may lie lower.", "Counting from the valence-band top, the study from r²SCAN's energies, in HSE06's gap of 4.9 eV, has (+1/0) at 4.56 eV. That puts (+1/0) 0.35 eV below HSE06's conduction-band bottom. That study's energy at a charge of 0 isn't plain r²SCAN's, whose self-interaction tends to spread a carrier. The trapped electron's energy is taken from its orbital, as calculated in the same structure without that carrier. Not all of that study's levels are settled.", "At a charge of +1, it has 4 O at 1.62 to 1.67 Å, where Ga had 4 O at 1.82 to 1.90 Å. At a charge of −1, it has 4 O at 1.63 to 1.69 Å, where Ga had 4 O at 1.82 to 1.90 Å, and one O atom has moved 1.0 Å away from the defect's site.", "With self-interaction taken out, the study in r²SCAN traps an electron 0.35 eV from the conduction-band bottom, at a charge of 0. Methods can differ by half an eV or more on such a carrier, even on one structure.", "These further numbers aren't settled. A state at a charge of 0 isn't counted, since a carrier is bound less than in r²SCAN with its self-interaction taken out. If it is counted, then by DD-RSH-CAM's own states, at +1, 0 and −1, (+1/0) lies 0.06 eV inside the conduction band.", "No starting structure put a second electron into the first one's distortion, so a state with two may lie lower than any here, which would deepen its level or add one."]}, "run_times": {"this_property": ["Our DFT code, r²SCAN DFPT permittivity and Born charges with their ground state (50 atoms, 16 k-points, further k-points of its own for the field's response): 72 s on 16 vCPUs (AMD EPYC).", "Our DFT code, RPA@r²SCAN dielectric matrix at one q-point with its ground state (50 atoms, 1 k-point, 2,828 empty bands, 100 eV screening cutoff): 4.1 min on 16 vCPUs (Intel Xeon).", "Our DFT code, DD-RSH-CAM single point (50 atoms, 8 k-points): 7.6 min on 16 vCPUs (AMD EPYC).", "Our DFT code, DD-RSH-CAM's screened stand-in single point with band energies (50 atoms, 8 k-points, bands at 1 k-point): 7.3 min on 16 vCPUs (AMD EPYC).", "Our DFT code, r²SCAN single point (50 atoms, 16 k-points): 30 s on 4 vCPUs (AMD EPYC).", "Our DFT code, HSE06 single point with band energies (50 atoms, 8 k-points, bands at 1 k-point): 5.7 min on 16 vCPUs (AMD EPYC).", "Our DFT code, r²SCAN single point with band energies (50 atoms, 32 k-points, bands at 4 k-points): 14 s on 16 vCPUs (AMD EPYC).", "Our DFT code, r²SCAN DFPT Γ-point phonons, permittivity and Born charges with their ground state (50 atoms, 16 k-points, further k-points of its own for the field's response): 5.0 min on 16 vCPUs (AMD EPYC).", "pydefect, finite-size charge corrections, 19 runs: 2 to 3 s each on 4 vCPUs, summing to 42 s.", "Its runs, timed or not, include those on the perfect crystal, and the semilocal search for the defect's structures."]}}